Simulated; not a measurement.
{"formula": "Rb2GaTiCl6", "space_group": "C2/m", "property": "band gap", "method": {"name": "HSE06, without phonons or spin–orbit coupling", "program": "dft", "known_error": "In our tests on 44 magnetic insulators of 3d metals, HSE06 missed the measured gap, mostly an edge of absorption, by 0.7 eV on average, and was usually too wide."}, "notes": ["Whether the gap is direct is judged in the zone of the magnetic cell, which is twice as large as the crystal's primitive cell and folds its bands.", "Excitations within a partly filled d shell can absorb light far below this gap.", "The remaining notes are on the crystal's structure and ground state.", "The crystal's structure is within 0.1 Å of space group I4/m.", "r²SCAN+U+rVV10 can choose the wrong magnetic order, or give one to a crystal that really has none.", "A U can give moments to a compound with one d electron that really has none, as it does the metal SrVO₃, and VO₂, whose ions really pair.", "With a U, an order of the d orbitals can distort a crystal far more than it really does."], "caution": "The crystal's structure or ground state is in some doubt; see the notes after the results.", "structure": {"cell": {"a": 10.235, "b": 10.711, "c": 7.213, "beta": 134.69}, "sites": [["Rb", "4g", 0, 0.2506, 0], ["Ga", "2c", 0, 0, 0.5], ["Ti", "2d", 0, 0.5, 0.5], ["Cl", "4h", 0, 0.2693, 0.5], ["Cl", "4i", 0.2132, 0, 0.3842], ["Cl", "4i", 0.3262, 0, 0.0395]], "relaxed_in": "r²SCAN+U+rVV10 (U = 1.4 eV on Ti)", "starting_structure": "a calculated one from the Alexandria database"}, "values": {"band_gap_eV": 2.79, "gap_type": "direct", "least_direct_gap_eV": 2.79, "sizes_of_the_largest_moments_within_atomic_spheres_μB": {"Ti": 0.83}}, "ground_state": {"method": "r²SCAN+U+rVV10", "program": "dft", "energy_above_hull_meV_per_atom": 68, "band_gap_eV": 1.82, "magnetic_order": "antiferromagnetic", "kind_of_order_is_decided_in_this_method": false}, "notes_on_the_results": {"notes": ["The remaining notes are on the crystal's structure and ground state.", "The crystal's relaxation began in space group R-3 with 10 atoms in the primitive cell, and didn't keep that symmetry.", "The magnetic order is undecided, since the lowest states are too close to rank with confidence. The spins lie 7.2 Å or more apart and hardly couple, so they would be paramagnetic at all but the lowest temperatures.", "The gap depends on the order: in r²SCAN+U+rVV10 and on the same k-points, another state, with a net moment of 1.0 μB per formula unit, has a gap that is 0.13 eV narrower."]}, "run_times": {"this_property": ["HSE06 single point with band energies (20 atoms, 18 k-points, bands at 6 k-points, spin-polarised): 67 s on 32 vCPUs (Intel Xeon)."]}}